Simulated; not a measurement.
{"material": "amorphous La₀.₈Ta₀.₂O₁.₇ on 4H-SiC", "family": "amorphous insulators on GaN and silicon carbide", "design": {"channel": "4H-SiC", "host": "La", "guest": "Ta", "share": 0.2, "nitrogen": 0}, "what": "one periodic stack of amorphous La₀.₈Ta₀.₂O₁.₇ and 4H-SiC(0001), with two interfaces", "formula": "La24Ta6C120H24O63Si120", "method": "Quenched from the melt with the learned potential PET-MAD, and partly relaxed in r²SCAN with the channel's inner planes held. The barriers use this stack's line-up, HSE06 edges for the channel, and dielectric-dependent PBE0 edges for the vibrating glass. The channel is two mirrored halves, whose backs are capped with hydrogen and face each other across a gap.", "check_against_measurements": {"summary": "Barriers for holes were compared with 18 photoemission values from three groups, mostly of simple oxides on GaN. A change of insulator within one group's values was 0.63 eV off, against 1.03 eV for predicting no change, but among the metal oxides alone it was hardly better than predicting no change. Barriers for electrons failed the same check (1.6 eV off, no better than no change), and oxynitrides, the interface's own dipole and the other properties are unchecked.", "properties": {"barrier for holes": {"bar": "missed, with an error in a change of 0.63 eV, where 0.5 was allowed and predicting no change gives 1.03", "least_change_taken_as_resolved": "0.65 eV"}}, "failed": {"barrier for electrons": "an error in a change of 1.63 eV, against a bar of 0.50 and 1.60 for predicting no change"}}, "known_limit": "Against 12 measured cases on GaN and SiC, ten of this method's conduction edges were within about 0.8 eV, as often high as low. MgO's was about 3 eV too low, and that of an oxide of Al and Ti 1.5 eV too high. So a change in the barrier for electrons between insulators was no better than predicting none.", "caveats": ["By our own rule, a cell is partly crystallised if its cations' strongest Bragg peak is over half a perfect crystal's. Glassy ones have 0.15 to 0.4 of it, and some lie between.", "The hybrid's gaps of these glasses can miss those of real films by about 2 eV either way. Silica's is 9.9 eV against a measured 8.9 (Afanas'ev and Stesmans, 2000), and MgO's barriers on GaN are 2.3 eV for holes and 0.1 for electrons, against a measured 1.2 and 2.8 (Supardan and colleagues, 2019)."], "quench_ps": 13.8, "partly_crystallised": false, "strongest_bragg_peak_of_the_cations": 0.379, "barriers_ev": {"electrons": 0.757, "holes": 1.594}, "r2scan_gap_at_one_k_point_ev": 1.483, "largest_force_left_ev_angstrom": 0.323, "structure_from_learned_potential": {"lattice_angstrom": [[9.228, 5.328, 0.0], [-9.228, 5.328, 0.0], [0.0, 0.0, 44.687]], "sites_fractional": [["Si", 0.0002, 0.5055, 0.6134], ["Si", 0.1672, 0.837, 0.6072], ["Si", 0.0056, 0.0053, 0.6156], ["Si", 0.1674, 0.3372, 0.6165], ["Si", 0.3308, 0.6693, 0.6129], ["Si", 0.3365, 0.1694, 0.6139], ["Si", 0.5029, 0.5015, 0.6146], ["Si", 0.6642, 0.8311, 0.6133], ["Si", 0.4955, 0.9961, 0.6139], ["Si", 0.6684, 0.3357, 0.6146], ["Si", 0.8365, 0.6721, 0.6145], ["Si", 0.8315, 0.1647, 0.6161], ["C", 0.1661, 0.6678, 0.5977], ["C", 0.3353, 0.004, 0.598], ["C", 0.169, 0.1713, 0.6006], ["C", 0.3337, 0.5016, 0.6006], ["C", 0.4991, 0.833, 0.5989], ["C", 0.5019, 0.3351, 0.5996], ["C", 0.6681, 0.6673, 0.5994], ["C", 0.8348, 0.0003, 0.6009], ["C", 0.6657, 0.1655, 0.6007], ["C", 0.8335, 0.5033, 0.5996], ["C", 0.9998, 0.8382, 0.5988], ["C", 0.999, 0.3344, 0.6012], ["Si", 0.1665, 0.6666, 0.556], ["Si", 0.3339, 0.001, 0.5562], ["Si", 0.1669, 0.1679, 0.5578], ["Si", 0.3332, 0.4997, 0.5578], ["Si", 0.5001, 0.8333, 0.5569], ["Si", 0.5004, 0.3338, 0.5574], ["Si", 0.6667, 0.6664, 0.5573], ["Si", 0.8338, 0.0004, 0.5579], ["Si", 0.6668, 0.1665, 0.5579], ["Si", 0.8328, 0.5003, 0.5574], ["Si", 0.9995, 0.8343, 0.5566], ["Si", 0.9996, 0.333, 0.558], ["C", 0.1667, 0.5, 0.5429], ["C", 0.3333, 0.8333, 0.5429], ["C", 0.1667, 1.0, 0.5429], ["C", 0.3333, 0.3333, 0.5429], ["C", 0.5, 0.6667, 0.5429], ["C", 0.5, 0.1667, 0.5429], ["C", 0.6667, 0.5, 0.5429], ["C", 0.8333, 0.8333, 0.5429], ["C", 0.6667, 1.0, 0.5429], ["C", 0.8333, 0.3333, 0.5429], ["C", 0.0, 0.6667, 0.5429], ["C", 0.0, 0.1667, 0.5429], ["Si", 0.1667, 0.5, 0.5006], ["Si", 0.3333, 0.8333, 0.5006], ["Si", 0.1667, 1.0, 0.5006], ["Si", 0.3333, 0.3333, 0.5006], ["Si", 0.5, 0.6667, 0.5006], ["Si", 0.5, 0.1667, 0.5006], ["Si", 0.6667, 0.5, 0.5006], ["Si", 0.8333, 0.8333, 0.5006], ["Si", 0.6667, 1.0, 0.5006], ["Si", 0.8333, 0.3333, 0.5006], ["Si", 0.0, 0.6667, 0.5006], ["Si", 0.0, 0.1667, 0.5006], ["C", 0.1667, 0.6667, 0.4865], ["C", 0.3333, 0.0, 0.4865], ["C", 0.1667, 0.1667, 0.4865], ["C", 0.3333, 0.5, 0.4865], ["C", 0.5, 0.8333, 0.4865], ["C", 0.5, 0.3333, 0.4865], ["C", 0.6667, 0.6667, 0.4865], ["C", 0.8333, 0.0, 0.4865], ["C", 0.6667, 0.1667, 0.4865], ["C", 0.8333, 0.5, 0.4865], ["C", 0.0, 0.8333, 0.4865], ["C", 0.0, 0.3333, 0.4865], ["Si", 0.1667, 0.6667, 0.4442], ["Si", 0.3333, 0.0, 0.4442], ["Si", 0.1667, 0.1667, 0.4442], ["Si", 0.3333, 0.5, 0.4442], ["Si", 0.5, 0.8333, 0.4442], ["Si", 0.5, 0.3333, 0.4442], ["Si", 0.6667, 0.6667, 0.4442], ["Si", 0.8333, 0.0, 0.4442], ["Si", 0.6667, 0.1667, 0.4442], ["Si", 0.8333, 0.5, 0.4442], ["Si", 0.0, 0.8333, 0.4442], ["Si", 0.0, 0.3333, 0.4442], ["C", 1.0, 0.5, 0.4303], ["C", 0.1667, 0.8333, 0.4303], ["C", 0.0, 0.0, 0.4303], ["C", 0.1667, 0.3333, 0.4303], ["C", 0.3333, 0.6667, 0.4303], ["C", 0.3333, 0.1667, 0.4303], ["C", 0.5, 0.5, 0.4303], ["C", 0.6667, 0.8333, 0.4303], ["C", 0.5, 1.0, 0.4303], ["C", 0.6667, 0.3333, 0.4303], ["C", 0.8333, 0.6667, 0.4303], ["C", 0.8333, 0.1667, 0.4303], ["Si", 1.0, 0.5, 0.3879], ["Si", 0.1667, 0.8333, 0.3879], ["Si", 0.0, 0.0, 0.3879], ["Si", 0.1667, 0.3333, 0.3879], ["Si", 0.3333, 0.6667, 0.3879], ["Si", 0.3333, 0.1667, 0.3879], ["Si", 0.5, 0.5, 0.3879], ["Si", 0.6667, 0.8333, 0.3879], ["Si", 0.5, 1.0, 0.3879], ["Si", 0.6667, 0.3333, 0.3879], ["Si", 0.8333, 0.6667, 0.3879], ["Si", 0.8333, 0.1667, 0.3879], ["C", 0.1667, 0.6667, 0.3738], ["C", 0.3333, 0.0, 0.3738], ["C", 0.1667, 0.1667, 0.3738], ["C", 0.3333, 0.5, 0.3738], ["C", 0.5, 0.8333, 0.3738], ["C", 0.5, 0.3333, 0.3738], ["C", 0.6667, 0.6667, 0.3738], ["C", 0.8333, 0.0, 0.3738], ["C", 0.6667, 0.1667, 0.3738], ["C", 0.8333, 0.5, 0.3738], ["C", 0.0, 0.8333, 0.3738], ["C", 0.0, 0.3333, 0.3738], ["H", 0.1667, 0.6667, 0.3498], ["H", 0.3333, 0.0, 0.3498], ["H", 0.1667, 0.1667, 0.3498], ["H", 0.3333, 0.5, 0.3498], ["H", 0.5, 0.8333, 0.3498], ["H", 0.5, 0.3333, 0.3498], ["H", 0.6667, 0.6667, 0.3498], ["H", 0.8333, 0.0, 0.3498], ["H", 0.6667, 0.1667, 0.3498], ["H", 0.8333, 0.5, 0.3498], ["H", 0.0, 0.8333, 0.3498], ["H", 0.0, 0.3333, 0.3498], ["Si", 0.9975, 0.494, 0.9979], ["Si", 0.1684, 0.8376, 0.0004], ["Si", 0.9966, 0.9999, 0.0002], ["Si", 0.1757, 0.3369, 0.9984], ["Si", 0.3378, 0.6651, 0.9988], ["Si", 0.3324, 0.1656, 0.9989], ["Si", 0.5043, 0.5014, 0.0026], ["Si", 0.6706, 0.8327, 0.0059], ["Si", 0.5001, 0.0022, 0.9998], ["Si", 0.6664, 0.3371, 0.9986], ["Si", 0.8386, 0.6683, 0.9984], ["Si", 0.8313, 0.1643, 0.9973], ["C", 0.168, 0.6656, 0.012], ["C", 0.3351, 0.0013, 0.0144], ["C", 0.167, 0.1671, 0.0134], ["C", 0.3368, 0.5023, 0.0148], ["C", 0.5002, 0.834, 0.014], ["C", 0.4991, 0.3318, 0.0144], ["C", 0.6726, 0.6664, 0.0154], ["C", 0.834, 0.0033, 0.0153], ["C", 0.6678, 0.1689, 0.013], ["C", 0.8354, 0.5005, 0.0133], ["C", 0.0009, 0.8346, 0.0142], ["C", 0.0022, 0.3304, 0.012], ["Si", 0.1666, 0.666, 0.0554], ["Si", 0.3337, 0.0006, 0.0564], ["Si", 0.1669, 0.167, 0.0558], ["Si", 0.3331, 0.5001, 0.0566], ["Si", 0.4997, 0.8334, 0.0566], ["Si", 0.4996, 0.3324, 0.0563], ["Si", 0.6683, 0.6668, 0.0572], ["Si", 0.8336, 0.0011, 0.057], ["Si", 0.6672, 0.1676, 0.0556], ["Si", 0.8339, 0.5001, 0.0556], ["Si", 0.0, 0.8333, 0.0562], ["Si", 0.0001, 0.3324, 0.0552], ["C", 0.1667, 0.5, 0.0703], ["C", 0.3333, 0.8333, 0.0703], ["C", 0.1667, 1.0, 0.0703], ["C", 0.3333, 0.3333, 0.0703], ["C", 0.5, 0.6667, 0.0703], ["C", 0.5, 0.1667, 0.0703], ["C", 0.6667, 0.5, 0.0703], ["C", 0.8333, 0.8333, 0.0703], ["C", 0.6667, 1.0, 0.0703], ["C", 0.8333, 0.3333, 0.0703], ["C", 0.0, 0.6667, 0.0703], ["C", 0.0, 0.1667, 0.0703], ["Si", 0.1667, 0.5, 0.1127], ["Si", 0.3333, 0.8333, 0.1127], ["Si", 0.1667, 1.0, 0.1127], ["Si", 0.3333, 0.3333, 0.1127], ["Si", 0.5, 0.6667, 0.1127], ["Si", 0.5, 0.1667, 0.1127], ["Si", 0.6667, 0.5, 0.1127], ["Si", 0.8333, 0.8333, 0.1127], ["Si", 0.6667, 1.0, 0.1127], ["Si", 0.8333, 0.3333, 0.1127], ["Si", 0.0, 0.6667, 0.1127], ["Si", 0.0, 0.1667, 0.1127], ["C", 0.1667, 0.6667, 0.1268], ["C", 0.3333, 0.0, 0.1268], ["C", 0.1667, 0.1667, 0.1268], ["C", 0.3333, 0.5, 0.1268], ["C", 0.5, 0.8333, 0.1268], ["C", 0.5, 0.3333, 0.1268], ["C", 0.6667, 0.6667, 0.1268], ["C", 0.8333, 0.0, 0.1268], ["C", 0.6667, 0.1667, 0.1268], ["C", 0.8333, 0.5, 0.1268], ["C", 0.0, 0.8333, 0.1268], ["C", 0.0, 0.3333, 0.1268], ["Si", 0.1667, 0.6667, 0.169], ["Si", 0.3333, 0.0, 0.169], ["Si", 0.1667, 0.1667, 0.169], ["Si", 0.3333, 0.5, 0.169], ["Si", 0.5, 0.8333, 0.169], ["Si", 0.5, 0.3333, 0.169], ["Si", 0.6667, 0.6667, 0.169], ["Si", 0.8333, 0.0, 0.169], ["Si", 0.6667, 0.1667, 0.169], ["Si", 0.8333, 0.5, 0.169], ["Si", 0.0, 0.8333, 0.169], ["Si", 0.0, 0.3333, 0.169], ["C", 1.0, 0.5, 0.183], ["C", 0.1667, 0.8333, 0.183], ["C", 0.0, 0.0, 0.183], ["C", 0.1667, 0.3333, 0.183], ["C", 0.3333, 0.6667, 0.183], ["C", 0.3333, 0.1667, 0.183], ["C", 0.5, 0.5, 0.183], ["C", 0.6667, 0.8333, 0.183], ["C", 0.5, 1.0, 0.183], ["C", 0.6667, 0.3333, 0.183], ["C", 0.8333, 0.6667, 0.183], ["C", 0.8333, 0.1667, 0.183], ["Si", 1.0, 0.5, 0.2254], ["Si", 0.1667, 0.8333, 0.2254], ["Si", 0.0, 0.0, 0.2254], ["Si", 0.1667, 0.3333, 0.2254], ["Si", 0.3333, 0.6667, 0.2254], ["Si", 0.3333, 0.1667, 0.2254], ["Si", 0.5, 0.5, 0.2254], ["Si", 0.6667, 0.8333, 0.2254], ["Si", 0.5, 1.0, 0.2254], ["Si", 0.6667, 0.3333, 0.2254], ["Si", 0.8333, 0.6667, 0.2254], ["Si", 0.8333, 0.1667, 0.2254], ["C", 0.1667, 0.6667, 0.2395], ["C", 0.3333, 0.0, 0.2395], ["C", 0.1667, 0.1667, 0.2395], ["C", 0.3333, 0.5, 0.2395], ["C", 0.5, 0.8333, 0.2395], ["C", 0.5, 0.3333, 0.2395], ["C", 0.6667, 0.6667, 0.2395], ["C", 0.8333, 0.0, 0.2395], ["C", 0.6667, 0.1667, 0.2395], ["C", 0.8333, 0.5, 0.2395], ["C", 0.0, 0.8333, 0.2395], ["C", 0.0, 0.3333, 0.2395], ["H", 0.1667, 0.6667, 0.2634], ["H", 0.3333, 0.0, 0.2634], ["H", 0.1667, 0.1667, 0.2634], ["H", 0.3333, 0.5, 0.2634], ["H", 0.5, 0.8333, 0.2634], ["H", 0.5, 0.3333, 0.2634], ["H", 0.6667, 0.6667, 0.2634], ["H", 0.8333, 0.0, 0.2634], ["H", 0.6667, 0.1667, 0.2634], ["H", 0.8333, 0.5, 0.2634], ["H", 0.0, 0.8333, 0.2634], ["H", 0.0, 0.3333, 0.2634], ["O", 0.8153, 0.1425, 0.961], ["Ta", 0.2512, 0.6061, 0.8729], ["O", 0.467, 0.9775, 0.6496], ["La", 0.2769, 0.2682, 0.8684], ["La", 0.6559, 0.8105, 0.8631], ["O", 0.9754, 0.3935, 0.7414], ["La", 0.8239, 0.9498, 0.6857], ["O", 0.6568, 0.3451, 0.9626], ["O", 0.3028, 0.7253, 0.7129], ["O", 0.4822, 0.2647, 0.7749], ["O", 0.1022, 0.0579, 0.8384], ["O", 0.1165, 0.163, 0.7809], ["O", 0.9964, 0.1669, 0.7205], ["O", 0.718, 0.3194, 0.9031], ["O", 0.5134, 0.0542, 0.7449], ["La", 0.6209, 0.8836, 0.9418], ["O", 0.3567, 0.6664, 0.9619], ["O", 0.3324, 0.086, 0.8854], ["O", 0.7327, 0.9962, 0.8989], ["Ta", 0.3846, 0.4919, 0.9349], ["O", 0.2371, 0.4832, 0.9083], ["O", 0.7641, 0.5293, 0.7547], ["O", 0.0862, 0.1696, 0.9026], ["O", 0.83, 0.1566, 0.6531], ["O", 0.8962, 0.6108, 0.8238], ["La", 0.0935, 0.8302, 0.8474], ["O", 0.0114, 0.529, 0.6494], ["O", 0.6515, 0.82, 0.6499], ["La", 0.4918, 0.4514, 0.7536], ["O", 0.7181, 0.7256, 0.7142], ["O", 0.4346, 0.3704, 0.9142], ["O", 0.1673, 0.34, 0.6535], ["O", 0.6145, 0.5872, 0.8043], ["O", 0.3273, 0.1554, 0.9627], ["La", 0.387, 0.6948, 0.8042], ["O", 0.8213, 0.9142, 0.8158], ["Ta", 0.9789, 0.1014, 0.8151], ["O", 0.1694, 0.8497, 0.9641], ["O", 0.5048, 0.3354, 0.8459], ["O", 0.9918, 0.4824, 0.9614], ["O", 0.9039, 0.2074, 0.7877], ["O", 0.1603, 0.4711, 0.786], ["O", 0.3152, 0.676, 0.6492], ["O", 0.2145, 0.3613, 0.9624], ["O", 0.3778, 0.5622, 0.8521], ["La", 0.1404, 0.6747, 0.9326], ["O", 0.4979, 0.9932, 0.9632], ["O", 0.0352, 0.8327, 0.7691], ["La", 0.7318, 0.5344, 0.9196], ["O", 0.5178, 0.5166, 0.9666], ["O", 0.3431, 0.1626, 0.6501], ["La", 0.2319, 0.209, 0.6892], ["O", 0.1955, 0.6685, 0.8369], ["La", 0.9268, 0.2497, 0.9119], ["La", 0.9584, 0.3597, 0.6857], ["O", 0.0175, 0.0086, 0.6523], ["La", 0.4616, 0.6503, 0.6813], ["O", 0.9829, 0.2247, 0.8458], ["La", 0.741, 0.5313, 0.6896], ["La", 0.5224, 0.1453, 0.6859], ["La", 0.8008, 0.7616, 0.7668], ["O", 0.4834, 0.3514, 0.7082], ["La", 0.5056, 0.1066, 0.8451], ["O", 0.3071, 0.9842, 0.8196], ["O", 0.0317, 0.7727, 0.9003], ["O", 0.2543, 0.0035, 0.7075], ["La", 0.1118, 0.9977, 0.9274], ["O", 0.674, 0.3398, 0.6509], ["O", 0.9944, 0.6279, 0.7043], ["O", 0.5347, 0.7587, 0.7598], ["O", 0.3086, 0.8095, 0.7694], ["O", 0.8546, 0.6918, 0.6505], ["Ta", 0.0773, 0.3003, 0.756], ["Ta", 0.6815, 0.4966, 0.8311], ["La", 0.1723, 0.7916, 0.6742], ["O", 0.257, 0.3882, 0.7349], ["La", 0.2803, 0.0324, 0.7687], ["Ta", 0.4619, 0.8585, 0.7371], ["La", 0.7126, 0.2834, 0.7604], ["O", 0.7183, 0.3302, 0.8194], ["O", 0.7125, 0.607, 0.8664], ["O", 0.9731, 0.9949, 0.9647], ["O", 0.8381, 0.6697, 0.9622], ["O", 0.5096, 0.507, 0.6511], ["O", 0.3368, 0.7741, 0.8951], ["La", 0.0685, 0.6438, 0.7514], ["O", 0.0432, 0.4865, 0.8786], ["O", 0.5925, 0.9132, 0.7047], ["La", 0.9691, 0.4236, 0.8254], ["O", 0.5308, 0.8861, 0.837], ["La", 0.5025, 0.1689, 0.9277], ["O", 0.5438, 0.6641, 0.9157], ["O", 0.7396, 0.3056, 0.7085]]}, "structure_after_r2scan": {"lattice_angstrom": [[9.228, 5.328, 0.0], [-9.228, 5.328, 0.0], [0.0, 0.0, 44.687]], "sites_fractional": [["Si", 0.9959, 0.4981, 0.613], ["Si", 0.1667, 0.8356, 0.602], ["Si", 0.0022, 0.0032, 0.6155], ["Si", 0.1659, 0.3349, 0.6162], ["Si", 0.3314, 0.6677, 0.6127], ["Si", 0.3341, 0.1684, 0.6134], ["Si", 0.5017, 0.499, 0.6145], ["Si", 0.6613, 0.8272, 0.6133], ["Si", 0.4956, 0.9937, 0.6131], ["Si", 0.665, 0.3312, 0.6147], ["Si", 0.8343, 0.6662, 0.6148], ["Si", 0.8293, 0.1617, 0.6156], ["C", 0.1641, 0.6657, 0.5981], ["C", 0.334, 0.0023, 0.5977], ["C", 0.1665, 0.1685, 0.6003], ["C", 0.3328, 0.5, 0.6005], ["C", 0.4981, 0.8309, 0.5983], ["C", 0.5001, 0.333, 0.5995], ["C", 0.6677, 0.6648, 0.5995], ["C", 0.8321, 0.997, 0.6007], ["C", 0.6643, 0.1634, 0.6003], ["C", 0.8311, 0.499, 0.5995], ["C", 0.9987, 0.8352, 0.5994], ["C", 0.9978, 0.331, 0.6006], ["Si", 0.1662, 0.6656, 0.5555], ["Si", 0.3345, 0.0016, 0.5555], ["Si", 0.1664, 0.1679, 0.5578], ["Si", 0.3337, 0.4996, 0.5578], ["Si", 0.5004, 0.8328, 0.5568], ["Si", 0.5002, 0.3339, 0.5575], ["Si", 0.6665, 0.6655, 0.5575], ["Si", 0.8333, 0.0, 0.558], ["Si", 0.6669, 0.1661, 0.5578], ["Si", 0.8317, 0.4989, 0.5575], ["Si", 0.9985, 0.8337, 0.5561], ["Si", 0.9989, 0.3319, 0.558], ["C", 0.1667, 0.5, 0.5429], ["C", 0.3333, 0.8333, 0.5429], ["C", 0.1667, 1.0, 0.5429], ["C", 0.3333, 0.3333, 0.5429], ["C", 0.5, 0.6667, 0.5429], ["C", 0.5, 0.1667, 0.5429], ["C", 0.6667, 0.5, 0.5429], ["C", 0.8333, 0.8333, 0.5429], ["C", 0.6667, 1.0, 0.5429], ["C", 0.8333, 0.3333, 0.5429], ["C", 0.0, 0.6667, 0.5429], ["C", 0.0, 0.1667, 0.5429], ["Si", 0.1667, 0.5, 0.5006], ["Si", 0.3333, 0.8333, 0.5006], ["Si", 0.1667, 1.0, 0.5006], ["Si", 0.3333, 0.3333, 0.5006], ["Si", 0.5, 0.6667, 0.5006], ["Si", 0.5, 0.1667, 0.5006], ["Si", 0.6667, 0.5, 0.5006], ["Si", 0.8333, 0.8333, 0.5006], ["Si", 0.6667, 1.0, 0.5006], ["Si", 0.8333, 0.3333, 0.5006], ["Si", 0.0, 0.6667, 0.5006], ["Si", 0.0, 0.1667, 0.5006], ["C", 0.1667, 0.6667, 0.4865], ["C", 0.3333, 0.0, 0.4865], ["C", 0.1667, 0.1667, 0.4865], ["C", 0.3333, 0.5, 0.4865], ["C", 0.5, 0.8333, 0.4865], ["C", 0.5, 0.3333, 0.4865], ["C", 0.6667, 0.6667, 0.4865], ["C", 0.8333, 0.0, 0.4865], ["C", 0.6667, 0.1667, 0.4865], ["C", 0.8333, 0.5, 0.4865], ["C", 0.0, 0.8333, 0.4865], ["C", 0.0, 0.3333, 0.4865], ["Si", 0.1667, 0.6667, 0.4442], ["Si", 0.3333, 0.0, 0.4442], ["Si", 0.1667, 0.1667, 0.4442], ["Si", 0.3333, 0.5, 0.4442], ["Si", 0.5, 0.8333, 0.4442], ["Si", 0.5, 0.3333, 0.4442], ["Si", 0.6667, 0.6667, 0.4442], ["Si", 0.8333, 0.0, 0.4442], ["Si", 0.6667, 0.1667, 0.4442], ["Si", 0.8333, 0.5, 0.4442], ["Si", 0.0, 0.8333, 0.4442], ["Si", 0.0, 0.3333, 0.4442], ["C", 1.0, 0.5, 0.4303], ["C", 0.1667, 0.8333, 0.4303], ["C", 0.0, 0.0, 0.4303], ["C", 0.1667, 0.3333, 0.4303], ["C", 0.3333, 0.6667, 0.4303], ["C", 0.3333, 0.1667, 0.4303], ["C", 0.5, 0.5, 0.4303], ["C", 0.6667, 0.8333, 0.4303], ["C", 0.5, 1.0, 0.4303], ["C", 0.6667, 0.3333, 0.4303], ["C", 0.8333, 0.6667, 0.4303], ["C", 0.8333, 0.1667, 0.4303], ["Si", 1.0, 0.5, 0.3879], ["Si", 0.1667, 0.8333, 0.3879], ["Si", 0.0, 0.0, 0.3879], ["Si", 0.1667, 0.3333, 0.3879], ["Si", 0.3333, 0.6667, 0.3879], ["Si", 0.3333, 0.1667, 0.3879], ["Si", 0.5, 0.5, 0.3879], ["Si", 0.6667, 0.8333, 0.3879], ["Si", 0.5, 1.0, 0.3879], ["Si", 0.6667, 0.3333, 0.3879], ["Si", 0.8333, 0.6667, 0.3879], ["Si", 0.8333, 0.1667, 0.3879], ["C", 0.1667, 0.6667, 0.3738], ["C", 0.3333, 0.0, 0.3738], ["C", 0.1667, 0.1667, 0.3738], ["C", 0.3333, 0.5, 0.3738], ["C", 0.5, 0.8333, 0.3738], ["C", 0.5, 0.3333, 0.3738], ["C", 0.6667, 0.6667, 0.3738], ["C", 0.8333, 0.0, 0.3738], ["C", 0.6667, 0.1667, 0.3738], ["C", 0.8333, 0.5, 0.3738], ["C", 0.0, 0.8333, 0.3738], ["C", 0.0, 0.3333, 0.3738], ["H", 0.1667, 0.6667, 0.3498], ["H", 0.3333, 0.0, 0.3498], ["H", 0.1667, 0.1667, 0.3498], ["H", 0.3333, 0.5, 0.3498], ["H", 0.5, 0.8333, 0.3498], ["H", 0.5, 0.3333, 0.3498], ["H", 0.6667, 0.6667, 0.3498], ["H", 0.8333, 0.0, 0.3498], ["H", 0.6667, 0.1667, 0.3498], ["H", 0.8333, 0.5, 0.3498], ["H", 0.0, 0.8333, 0.3498], ["H", 0.0, 0.3333, 0.3498], ["Si", 0.9971, 0.4993, 0.9966], ["Si", 0.1668, 0.8381, 0.0005], ["Si", 0.9946, 0.9982, 0.9996], ["Si", 0.1727, 0.3358, 0.9978], ["Si", 0.3378, 0.6635, 0.0], ["Si", 0.331, 0.1642, 0.9987], ["Si", 0.4991, 0.4983, 0.0024], ["Si", 0.6663, 0.832, 0.0124], ["Si", 0.5006, 0.0007, 0.9986], ["Si", 0.6657, 0.3376, 0.9986], ["Si", 0.8344, 0.6698, 0.9981], ["Si", 0.8305, 0.1678, 0.998], ["C", 0.1678, 0.6665, 0.0119], ["C", 0.3356, 0.0008, 0.014], ["C", 0.1643, 0.1656, 0.0128], ["C", 0.3336, 0.4991, 0.0152], ["C", 0.4989, 0.8339, 0.0148], ["C", 0.4979, 0.3315, 0.0141], ["C", 0.6678, 0.6652, 0.0154], ["C", 0.8319, 0.0026, 0.0151], ["C", 0.666, 0.1689, 0.0129], ["C", 0.8343, 0.5026, 0.0127], ["C", 0.9984, 0.8342, 0.0141], ["C", 0.0012, 0.3338, 0.0113], ["Si", 0.166, 0.6655, 0.0552], ["Si", 0.3343, 0.001, 0.056], ["Si", 0.1666, 0.1664, 0.0554], ["Si", 0.332, 0.4987, 0.0566], ["Si", 0.4984, 0.8337, 0.0577], ["Si", 0.4989, 0.3318, 0.0561], ["Si", 0.6673, 0.6652, 0.0579], ["Si", 0.8343, 0.002, 0.0577], ["Si", 0.6665, 0.1679, 0.0554], ["Si", 0.8343, 0.5006, 0.0553], ["Si", 0.0002, 0.8332, 0.056], ["Si", 0.0, 0.3338, 0.0549], ["C", 0.1667, 0.5, 0.0703], ["C", 0.3333, 0.8333, 0.0703], ["C", 0.1667, 1.0, 0.0703], ["C", 0.3333, 0.3333, 0.0703], ["C", 0.5, 0.6667, 0.0703], ["C", 0.5, 0.1667, 0.0703], ["C", 0.6667, 0.5, 0.0703], ["C", 0.8333, 0.8333, 0.0703], ["C", 0.6667, 1.0, 0.0703], ["C", 0.8333, 0.3333, 0.0703], ["C", 0.0, 0.6667, 0.0703], ["C", 0.0, 0.1667, 0.0703], ["Si", 0.1667, 0.5, 0.1127], ["Si", 0.3333, 0.8333, 0.1127], ["Si", 0.1667, 1.0, 0.1127], ["Si", 0.3333, 0.3333, 0.1127], ["Si", 0.5, 0.6667, 0.1127], ["Si", 0.5, 0.1667, 0.1127], ["Si", 0.6667, 0.5, 0.1127], ["Si", 0.8333, 0.8333, 0.1127], ["Si", 0.6667, 1.0, 0.1127], ["Si", 0.8333, 0.3333, 0.1127], ["Si", 0.0, 0.6667, 0.1127], ["Si", 0.0, 0.1667, 0.1127], ["C", 0.1667, 0.6667, 0.1268], ["C", 0.3333, 0.0, 0.1268], ["C", 0.1667, 0.1667, 0.1268], ["C", 0.3333, 0.5, 0.1268], ["C", 0.5, 0.8333, 0.1268], ["C", 0.5, 0.3333, 0.1268], ["C", 0.6667, 0.6667, 0.1268], ["C", 0.8333, 0.0, 0.1268], ["C", 0.6667, 0.1667, 0.1268], ["C", 0.8333, 0.5, 0.1268], ["C", 0.0, 0.8333, 0.1268], ["C", 0.0, 0.3333, 0.1268], ["Si", 0.1667, 0.6667, 0.169], ["Si", 0.3333, 0.0, 0.169], ["Si", 0.1667, 0.1667, 0.169], ["Si", 0.3333, 0.5, 0.169], ["Si", 0.5, 0.8333, 0.169], ["Si", 0.5, 0.3333, 0.169], ["Si", 0.6667, 0.6667, 0.169], ["Si", 0.8333, 0.0, 0.169], ["Si", 0.6667, 0.1667, 0.169], ["Si", 0.8333, 0.5, 0.169], ["Si", 0.0, 0.8333, 0.169], ["Si", 0.0, 0.3333, 0.169], ["C", 1.0, 0.5, 0.183], ["C", 0.1667, 0.8333, 0.183], ["C", 0.0, 0.0, 0.183], ["C", 0.1667, 0.3333, 0.183], ["C", 0.3333, 0.6667, 0.183], ["C", 0.3333, 0.1667, 0.183], ["C", 0.5, 0.5, 0.183], ["C", 0.6667, 0.8333, 0.183], ["C", 0.5, 1.0, 0.183], ["C", 0.6667, 0.3333, 0.183], ["C", 0.8333, 0.6667, 0.183], ["C", 0.8333, 0.1667, 0.183], ["Si", 1.0, 0.5, 0.2254], ["Si", 0.1667, 0.8333, 0.2254], ["Si", 0.0, 0.0, 0.2254], ["Si", 0.1667, 0.3333, 0.2254], ["Si", 0.3333, 0.6667, 0.2254], ["Si", 0.3333, 0.1667, 0.2254], ["Si", 0.5, 0.5, 0.2254], ["Si", 0.6667, 0.8333, 0.2254], ["Si", 0.5, 1.0, 0.2254], ["Si", 0.6667, 0.3333, 0.2254], ["Si", 0.8333, 0.6667, 0.2254], ["Si", 0.8333, 0.1667, 0.2254], ["C", 0.1667, 0.6667, 0.2395], ["C", 0.3333, 0.0, 0.2395], ["C", 0.1667, 0.1667, 0.2395], ["C", 0.3333, 0.5, 0.2395], ["C", 0.5, 0.8333, 0.2395], ["C", 0.5, 0.3333, 0.2395], ["C", 0.6667, 0.6667, 0.2395], ["C", 0.8333, 0.0, 0.2395], ["C", 0.6667, 0.1667, 0.2395], ["C", 0.8333, 0.5, 0.2395], ["C", 0.0, 0.8333, 0.2395], ["C", 0.0, 0.3333, 0.2395], ["H", 0.1667, 0.6667, 0.2634], ["H", 0.3333, 0.0, 0.2634], ["H", 0.1667, 0.1667, 0.2634], ["H", 0.3333, 0.5, 0.2634], ["H", 0.5, 0.8333, 0.2634], ["H", 0.5, 0.3333, 0.2634], ["H", 0.6667, 0.6667, 0.2634], ["H", 0.8333, 0.0, 0.2634], ["H", 0.6667, 0.1667, 0.2634], ["H", 0.8333, 0.5, 0.2634], ["H", 0.0, 0.8333, 0.2634], ["H", 0.0, 0.3333, 0.2634], ["O", 0.8191, 0.1447, 0.962], ["Ta", 0.222, 0.5633, 0.8707], ["O", 0.4634, 0.9729, 0.6483], ["La", 0.2733, 0.2413, 0.8648], ["La", 0.6585, 0.7768, 0.8649], ["O", 0.9554, 0.3746, 0.7474], ["La", 0.8065, 0.9376, 0.6857], ["O", 0.6611, 0.3465, 0.9625], ["O", 0.2784, 0.7063, 0.7128], ["O", 0.4576, 0.2393, 0.7769], ["O", 0.1262, 0.0259, 0.83], ["O", 0.1204, 0.1401, 0.7745], ["O", 0.975, 0.1533, 0.7176], ["O", 0.7296, 0.2932, 0.9047], ["O", 0.4866, 0.0293, 0.7453], ["La", 0.6761, 0.8808, 0.9455], ["O", 0.365, 0.667, 0.9638], ["O", 0.3168, 0.0568, 0.8897], ["O", 0.7511, 0.971, 0.903], ["Ta", 0.3841, 0.4889, 0.934], ["O", 0.2237, 0.494, 0.9122], ["O", 0.7341, 0.5053, 0.7529], ["O", 0.0927, 0.1602, 0.9013], ["O", 0.8269, 0.1525, 0.6524], ["O", 0.8927, 0.5758, 0.8251], ["La", 0.1012, 0.7964, 0.8506], ["O", 0.0081, 0.5156, 0.6489], ["O", 0.6415, 0.8104, 0.6495], ["La", 0.4472, 0.4146, 0.7547], ["O", 0.7027, 0.7116, 0.7127], ["O", 0.4183, 0.3638, 0.9122], ["O", 0.166, 0.3363, 0.653], ["O", 0.611, 0.5578, 0.8076], ["O", 0.3267, 0.1529, 0.9625], ["La", 0.3818, 0.682, 0.8051], ["O", 0.8262, 0.8897, 0.8173], ["Ta", 0.99, 0.0703, 0.811], ["O", 0.1656, 0.8508, 0.9643], ["O", 0.5104, 0.3033, 0.8498], ["O", 0.9949, 0.5023, 0.9595], ["O", 0.9027, 0.1679, 0.7863], ["O", 0.181, 0.4352, 0.7839], ["O", 0.3124, 0.6728, 0.6488], ["O", 0.2053, 0.3564, 0.9618], ["O", 0.3611, 0.5285, 0.8533], ["La", 0.1928, 0.696, 0.9346], ["O", 0.505, 0.9836, 0.9621], ["O", 0.0138, 0.8116, 0.7684], ["La", 0.7903, 0.5321, 0.9199], ["O", 0.5104, 0.5124, 0.9663], ["O", 0.3391, 0.1594, 0.6494], ["La", 0.2104, 0.1886, 0.6876], ["O", 0.1702, 0.6174, 0.8326], ["La", 0.9433, 0.2485, 0.915], ["La", 0.9443, 0.3465, 0.6864], ["O", 0.0088, 0.0018, 0.6521], ["La", 0.4448, 0.6323, 0.6818], ["O", 0.0273, 0.2083, 0.8404], ["La", 0.719, 0.5136, 0.6897], ["La", 0.5008, 0.1244, 0.686], ["La", 0.774, 0.7303, 0.7662], ["O", 0.4643, 0.3296, 0.7095], ["La", 0.5172, 0.0777, 0.8482], ["O", 0.3227, 0.9396, 0.8229], ["O", 0.0161, 0.7441, 0.9035], ["O", 0.2339, 0.9756, 0.7017], ["La", 0.1122, 0.9879, 0.9272], ["O", 0.6666, 0.3305, 0.651], ["O", 0.9754, 0.6005, 0.7035], ["O", 0.5168, 0.7373, 0.7596], ["O", 0.2876, 0.7812, 0.7704], ["O", 0.8568, 0.6827, 0.6508], ["Ta", 0.0672, 0.279, 0.7539], ["Ta", 0.6832, 0.4682, 0.833], ["La", 0.1461, 0.7683, 0.673], ["O", 0.2341, 0.3751, 0.7276], ["La", 0.2644, 0.0047, 0.7765], ["Ta", 0.438, 0.8351, 0.7372], ["La", 0.6855, 0.2638, 0.7592], ["O", 0.7109, 0.2962, 0.8186], ["O", 0.7166, 0.5789, 0.869], ["O", 0.9609, 0.9883, 0.964], ["O", 0.8199, 0.6772, 0.9622], ["O", 0.5081, 0.5022, 0.6511], ["O", 0.2775, 0.749, 0.8846], ["La", 0.0514, 0.6287, 0.7506], ["O", 0.0205, 0.4251, 0.8737], ["O", 0.5691, 0.8904, 0.7047], ["La", 0.9628, 0.3801, 0.8204], ["O", 0.5396, 0.8594, 0.84], ["La", 0.507, 0.1699, 0.9284], ["O", 0.5307, 0.6679, 0.9153], ["O", 0.7242, 0.2837, 0.7085]]}, "definitions": "The barrier for holes is the channel's valence edge less the insulator's, and that for electrons is the insulator's conduction edge less the channel's. By our own rule, the glass's valence edge passes over one filled level for every 20 anions, which in oxides usually puts it 0.2 to 0.7 eV under the highest, and with nitrogen can put it further. Its conduction edge passes over up to as many empty levels that are spread over fewer than ten atoms.", "run_times": ["r²SCAN and HSE06 on the channel's crystal (8 atoms): 8 s on 16 vCPUs (Intel Xeon).", "melt, quench and vibrations of the glass with PET-MAD, 6 runs (92 atoms): 777 to 932 s each on 4 vCPUs (Intel Xeon).", "r²SCAN relaxation of the glass in the DFT code, 6 runs (92 atoms): 192 to 1,017 s each on 16 vCPUs (AMD EPYC, Intel Xeon).", "levels of the glass in the DFT code, once with HSE06 and twice with dielectric-dependent PBE0, 6 runs (92 atoms): 218 to 322 s each on 16 vCPUs (AMD EPYC).", "melt and quench of the insulator on the channel with PET-MAD, 10 runs (261 atoms): 638 to 2,493 s each on 16 vCPUs (AMD EPYC, Intel Xeon).", "r²SCAN relaxation of the stack in the DFT code, 10 runs (357 atoms): 313 to 777 s each on 16 vCPUs (AMD EPYC, Intel Xeon)."]}